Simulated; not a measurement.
{"formula": "Sr3La(CN2)2F5", "space_group": "Cm", "property": "barrier to an ion's migration", "of": {"ion": "F", "charge": -1, "mechanism": "vacancy", "path": "the easiest that leads in all three directions"}, "method": {"name": "r²SCAN in a supercell, on paths from nudged elastic bands in the learned potential PET-MAD", "program": "The DFT code, with UPET 0.3.1 and ASE 3.30 for the paths", "known_error": "For halide vacancies in seven simple salts in our tests, plain r²SCAN missed measured barriers by about 0.15 eV on average, and made the fluorides' too low; the highest of those barriers is about 1.0 eV."}, "notes": ["The barrier is the least energy, above the lowest form of one isolated vacancy, at which the hops that were found join into one network in three directions. The energy to make the vacancy, its binding to other defects, and zero-point motion are left out.", "The supercell has 75 atoms and repeats every 10.4 Å, with the crystal's lattice held. The vacancy is made by removing F⁻, against a uniform background charge, so no polaron goes with it.", "The potential's own figures and the size corrections come from structures that the learned potential PET-MAD relaxed and DFT didn't. The potential was trained on r²SCAN, and has no notion of charge.", "Each energy has its own size correction, for the strain between the defect and its periodic copies, which the potential finds in a cell of 300 atoms.", "The limiting hop is that of DFT's path, and needn't be the one that sets the potential's own barrier.", "An element's sites are numbered in the order in which the structure lists them.", "The search follows a limited number of forms and hops, and can miss a lower path.", "Fixed settings of the search for hops, unless a run says otherwise: BFGS relaxes the defect's forms to 0.015 eV/Å or for 150 steps, whichever comes first. Each hop is first relaxed halfway along, in up to 5 of the roomiest ways past the atoms in between. Only hops that may bear on a barrier, and a few more, get a band, by one of those ways. Another way gets one only if its middle lies below that band's top, so a lower way can be missed. A band starts with 5 to 9 images between its ends, and has springs of 1 eV/Å² and the improved tangent. FIRE moves it to 0.3 eV/Å or for 25 steps, and then, with its top image climbing and looser limits for the others, to 0.04 eV/Å or for 80 steps. A band that passes a resting place is split there. A top image that hasn't settled is then moved on its own, by BFGS. A hop is given up if its ends relax to other places, if over 0.12 eV/Å is left on its top image, or if an atom jumps over 2.2 Å between images. In a larger cell BFGS relaxes each form and saddle to 0.01 eV/Å or for 110 steps, with a saddle kept from moving along its unstable mode, or along its band if none is found. It counts as lost there if its fastest atom's distance to one of its 4 nearest neighbours changes by over 0.3 Å. Any band still running 120 minutes into the search is stopped, and so is any relaxation at 180 minutes.", "Fixed settings of the denser bands in PET-MAD: up to 12 hops that still have no saddle, and may decide the easiest path or the barrier that was asked for, get such bands from two starts, and keep the lower. Those have 7 to 35 images between their ends, whatever number the run has set, and springs of 5 eV/Å². FIRE moves them whole for up to 250 steps, and only then do their top images climb, by BFGS. They are given up 220 minutes into the search, and in this potential the search's other two limits on time are 180 minutes longer than usual.", "Fixed settings of DFT's correction of a hop: it takes up to 10 quasi-Newton steps, which start from the potential's force constants and move no atom over 0.2 Å. They end once the next is predicted to change the energy by under 0.02 eV, or 0.06 after the last that is allowed, and that change is added. A saddle whose first forces reach 0.15 eV/Å (rms) is also tested by a step off it, if any step is left.", "The remaining notes are on the crystal's structure and ground state.", "The gap in r²SCAN is typically 20 to 30% too narrow, by our tests."], "caution": "Some of these results are doubtful; see the notes after them.", "values": {"barrier_in_all_three_directions_eV": 2.32, "hops_calculated_in_DFT": [{"between": "F1 and F4", "length_Å": 4.29, "direction": "along ⟨120⟩", "saddle_above_the_lowest_form_eV": 2.28}, {"between": "F3 and F2", "length_Å": 4.28, "direction": "along [1 0 −2]", "saddle_above_the_lowest_form_eV": 2.32}, {"between": "F4 and F4", "length_Å": 4.18, "direction": "in the ab plane", "saddle_above_the_lowest_form_eV": 2.34}, {"between": "F1 and F3", "length_Å": 4.32, "direction": "in the ac plane", "saddle_above_the_lowest_form_eV": 2.36}], "energy_above_the_lowest_form_eV": {"F1": 0.0, "F3": 0.24, "F2": 0.25}, "neighbours_of_the_moving_ion": {"at_the_limiting_saddle": "1 Sr at 2.21 Å and 1 La at 2.30 Å", "nearest_other_atom_there": "F at 2.64 Å", "nearest_Sr_there_had_they_not_moved": "1.72 Å", "nearest_Sr_when_it_is_on_its_lattice_site": "3 at 2.48 Å"}, "size_correction_in_the_barrier_eV": -0.03, "by_the_learned_potential_alone": {"barrier_in_all_three_directions_eV": 2.17, "energies_along_the_limiting_hop_without_size_correction_eV": [0.28, 0.44, 0.92, 1.64, 2.1, 2.23, 2.06, 1.69, 1.14, 0.59, 0.3], "limiting_hop_bows_by_Å": 0.5}}, "structure": {"cell": {"a": 6.573, "b": 11.541, "c": 6.548, "beta": 119.81}, "sites": [["Sr", "2a", 0, 0, 0], ["Sr", "4b", 0.1735, 0.3418, 0.3314], ["La", "2a", 0.3319, 0, 0.6646], ["C", "4b", 0.1861, 0.2486, 0.8235], ["N", "4b", 0.1132, 0.3363, 0.7015], ["N", "4b", 0.2604, 0.1604, 0.9427], ["F", "2a", 0.4129, 0, 0.3367], ["F", "2a", 0.6592, 0, 0.0682], ["F", "2a", 0.924, 0, 0.5884], ["F", "4b", 0.061, 0.1383, 0.336]], "relaxed_in": "r²SCAN", "starting_structure": "a calculated one from the Materials Project"}, "ground_state": {"method": "r²SCAN", "program": "dft", "energy_above_hull_meV_per_atom": 0, "magnetic_order": "none"}, "notes_on_the_results": {"notes": ["As the potential relaxes it, without DFT, the vacancy is lowest at F1. It is 0.26 eV higher at F3, 0.28 eV higher at F2 and 0.40 eV higher at F4.", "For the other forms, DFT's energy is that of a structure which the potential relaxed and DFT didn't, since DFT's forces on it were already small. The path also needs 3 other kinds of hop, with lower saddles, which this calculation left to the potential.", "On the potential's vacancy and saddle, r²SCAN found forces of 0.12 eV/Å (rms). Relaxing them in r²SCAN moved atoms by up to 0.07 Å. That took 1 step for the vacancy and 1 step for the saddle.", "Of 24 candidate hops, the potential has a finished band for 16. With no correction for the cell's size, it has the limiting hop's top at 2.23 eV. The lowest hops that this calculation left to the potential are one from F1 to F4, of 2.81 Å in the ab plane, with its top at 0.52 eV; one from F1 to F3, of 2.92 Å along [201], at 0.72 eV; one from F3 to F4, of 2.75 Å along ⟨1 1 −2⟩, at 0.76 eV. Those with no finished band include one from F2 to F4, of 4.72 Å, whose roughly relaxed middle lies at 3.00 eV.", "The easiest path, which crosses the crystal along a, takes 0.74 eV, by a calculation that rests partly on structures which only the potential relaxed.", "In the supercell the potential has 0.76 eV for the saddle that limits its own easiest path, and on the same structures, with no atom moved, a second potential, PET-OMat, has 0.79 eV."]}, "run_times": {"this_property": ["The learned potential PET-MAD, relaxations and nudged elastic bands for a vacancy's hops, then single points of the smaller cell in PET-OMat (74 atoms, at least 16 paths, minima and saddles relaxed again with 299 atoms): 40 min on 16 vCPUs (AMD EPYC).", "The learned potential PET-MAD, finite-difference Hessian to precondition DFT's steps, 7 runs (74 atoms): 76 s to 1.9 min each on 4 vCPUs (AMD EPYC), summing to 12 min.", "r²SCAN single point, 15 runs (74 atoms, 1 k-point, charged cell): 18 to 23 s each on 4 vCPUs (AMD EPYC), summing to 5.0 min.", "Together these used 12 vCPU-hours."]}}